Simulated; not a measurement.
{"formula": "Cs4SnGe3Cl12", "space_group": "Im-3m", "property": "Mössbauer parameters", "of": {"nucleus": "119Sn"}, "method": {"name": "r²SCAN+rVV10", "program": "dft", "known_error": "In our tests its isomer shifts missed 27 measured ones by 0.12 mm/s on average, and its splittings were typically a quarter off, and too large for tin(II)."}, "notes": ["The parameters are for atoms at rest. Velocities are for the γ ray of 23.87 keV.", "The isomer shift is against CaSnO₃ or SnO₂, from the density at the nucleus by a straight line that is fitted to the measured shifts of 27 sites. How well it ranks similar crystals hasn't been tested.", "The values leave out spin–orbit coupling.", "The remaining notes are on the crystal's structure and ground state.", "With spin–orbit coupling a gap in r²SCAN+rVV10 is usually too narrow, so it needn't be nearer the real one than the gap without."], "caution": "The crystal's structure or ground state is in some doubt; see the notes after the results.", "values": {"sites": {"Sn": {"isomer_shift_mm_per_s": 4.14, "quadrupole_splitting_mm_per_s": 0}}}, "structure": {"cell": {"a": 10.613}, "sites": [["Cs", "8c", 0.25, 0.25, 0.25], ["Sn", "2a", 0, 0, 0], ["Ge", "6b", 0, 0.5, 0.5], ["Cl", "12d", 0.25, 0, 0.5], ["Cl", "12e", 0.2571, 0, 0]], "relaxed_in": "r²SCAN+rVV10", "starting_structure": "a calculated one from the Alexandria database"}, "ground_state": {"method": "r²SCAN+rVV10", "program": "dft", "energy_above_hull_meV_per_atom": 41, "magnetic_order": "none"}, "notes_on_the_results": {"notes": ["By Löwdin's projections, Sn's valence shell holds 1.86 s and 1.44 p electrons. These counts move charge from anions to cations, so they compare only between sites with like neighbours, and to about 0.03 electron. In a few test crystals an s electron was worth about +3.6 mm/s of shift, and a p electron −0.4.", "The remaining notes are on the crystal's structure and ground state.", "At its size, the gap in r²SCAN+rVV10 is typically 20 to 40% too narrow, by our tests, and can be under half the real one."]}, "run_times": {"this_property": ["r²SCAN+rVV10 single point with electric field gradients (20 atoms, 4×4×4 k-mesh): 41 s on 4 vCPUs (Intel Xeon).", "r²SCAN+rVV10 single point (20 atoms, 4×4×4 k-mesh): 53 s on 4 vCPUs (Intel Xeon).", "Together these used 6.3 vCPU-minutes."]}}